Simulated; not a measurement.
{"title": "First ligand exchange, on α-cristobalite SiO₂(101) with 4.9 single silanols per nm²: Si₂H₆ binds at O–H and loses H as H₂", "sort": "first ligand exchange", "process": "Steps of this sort occur in a precursor's half-cycle of atomic layer deposition. These molecules and this surface are one of many combinations that were calculated for comparison, and need not be a working process.", "equation": "O–H* + Si₂H₆ → O–SiH₂(SiH₃)* + H₂", "notation": "A star marks what is bound to the surface. SiH₃ is silyl.", "surface": "α-cristobalite SiO₂(101) with 4.9 single silanols per nm²", "molecules": ["Si₂H₆, disilane", "H₂, hydrogen"], "series": [{"series": "on several surfaces: Si₂H₆ binds at X–H and loses H as H₂", "what_changes": "the surface", "here": "α-cristobalite SiO₂(101) with 4.9 single silanols per nm²"}, {"series": "on α-cristobalite SiO₂(101) with 4.9 single silanols per nm²: a precursor of Si binds at O–H and loses H as H₂", "what_changes": "the rest of the precursor", "here": "Si₂H₆"}, {"series": "on α-cristobalite SiO₂(101) with 4.9 single silanols per nm²: Si₂H₆ binds at O–H and loses L as HL", "what_changes": "which ligand L reacts", "here": "H"}], "method": {"slab": "The slab was cut from the bulk crystal, with two sheets of tetrahedra. Its lowest layers are held at the bulk's places, and their cut bonds are capped with H. Its top was annealed with the learned potential PET-MAD-S 1.6, and r²SCAN+rVV10 then chose among several forms. The cell has r²SCAN+rVV10's own lattice constants. For this record DFT relaxed all but the 40 held atoms of the slab's 112 (Si₃₂H₁₆O₆₄), in a periodic cell of 12.86 by 12.86 Å at 99° (1.63 nm²) that is 27.5 Å high. Any DFT that went into making the slab beforehand, as for its lattice constants, was done in our DFT code, another plane-wave PAW code.", "dft": "Plane-wave PAW DFT in VASP 6.6.1, with a cutoff of 500 eV, the Γ point alone, Gaussian smearing of 0.01 eV and a dipole correction. Each gas is one molecule in a box, at the same cutoff. The PAW datasets are VASP's H_GW, O_GW_new and Si, whose projectors are applied in real space on slabs. Structures were converged on r²SCAN+rVV10's own forces, to 0.03 eV/Å unless a doubt says otherwise, by our optimiser, in which a learned potential only chooses the next point. Each energy is then a single point from a fresh start, with its total moment held at a whole number. Where a closed shell on a slab had orbitals that polarise easily, or a narrow gap, a start with opposed moments was tried too, and a triplet if that won, if the gap was narrow or, in r²SCAN+rVV10, if one atom had filled and empty levels close together. A molecule with a small gap was tried at other total moments. Other methods began from r²SCAN+rVV10's moments, and on a slab kept an open shell's total. The lowest state is given, and that search can miss a lower one. The values in HSE06-D3(BJ), rev-vdW-DF2 and RPBE are such single points on r²SCAN+rVV10's structures, and not those methods' own minima or saddles. RPBE has no dispersion term, so can put a state that dispersion binds, as it does a large adsorbed molecule, far too high. Short launches in RPBE start each run, seed its spins, and print the charges of r²SCAN+rVV10's orbitals, which they then hold still. Their energies and forces, of which VASP can warn, aren't used.", "search": "Paths were searched with the potential PET-MAD (PET-MAD-S 1.6, learned from r²SCAN without spin), with D3(BJ) added. From 8 choices of reacting atoms it relaxed 224 poses with the bonds half made, tried to climb from 32 of them to saddles, and drove the bonds from 20 other starts, and found 52 paths, repeats included. The choices were of these sorts: at an OH bonded to one Si, with that group's own hydrogen; at an OH bonded to one Si, whose proton is passed on by an OH bonded to one Si. A second learned potential made 189 further searches for saddles and relaxed 200 poses of the adsorbed gas. The path that is given began as the second potential's proposal. 10 of the lowest paths were then tried in DFT. The record gives one that runs downhill from the gas if there is one, and otherwise the lowest, preferring those without side reactions. Each saddle has a negative curvature in DFT, and was followed down on both sides. A lower path, or another reaction altogether, may exist. Any barrier between the gas and the path's start wasn't searched for in DFT.", "clusters": "A value “on a cluster” is the slab's in HSE06-D3(BJ), plus the named method's less HSE06-D3(BJ)'s on H10OSi3, which is cut from each structure around the reacting atoms, with H on its 3 cut bonds. A gas is its own cluster. Those runs are PySCF's, all-electron and scalar-relativistic (X2C), with density fitting and no counterpoise correction. The functionals are in x2c-TZVPPall with added diffuse functions, and the VV10 and rVV10 terms are evaluated on densities that were converged without them. CCSD(T) is on restricted Hartree–Fock orbitals in x2c-TZVPPall, with a frozen core, and without the empty natural orbitals that MP2 and HSE06 hardly fill. MP2 adds those orbitals and the step to x2c-QZVPPall with diffuse functions, without extrapolating. Whatever the cluster leaves out, such as most of a molecule's binding by dispersion, stays the hybrid's. As a test of the cut, the change from r²SCAN+rVV10 to HSE06-D3(BJ) in the barrier differs by 0.03 eV between cluster and slab, or 2% of that value. In six other cases, ωB97M-V's values on a cluster lay a mean 0.07 eV (6%) from its values on the whole slab in our DFT code, mostly binding more, and 0.19 eV (25%) for one adsorption.", "zero_point_terms": "They are harmonic, from the vibrations of 11 atoms at and around the reacting bonds, with all the others held. Each is for r²SCAN+rVV10's own states, and needn't suit a method whose value is between others. DFT's are from central differences of 0.03 Å, which soften the turning of an X–H, so that a free H₂'s or HF's reads up to about 200i cm⁻¹. "}, "known_errors": ["This sort of step missed our check against measurements. Against 4 measured apparent activation energies, of silanes with silica's OH and of water with Al–CH₃, with zero-point terms added, r²SCAN+rVV10 was off by 0.27 eV on average (31% of their mean size), and too low in 2. On the same structures the error was 0.26 eV (30%) in HSE06-D3(BJ), 0.28 eV (33%) in rev-vdW-DF2, 0.48 eV (56%) in RPBE. Of 5 differences over 0.3 eV between those cases, r²SCAN+rVV10 had the right sign in 3, and was off by 0.45 eV (55%) on average. One reference was measured in supercritical CO₂, and one is our slope through two measured rates. No barrier of a metal precursor, or on a nitride, was checked. As a rough test of energies, one molecule's ligand exchanges in r²SCAN+rVV10 released this share of a whole cycle's measured heat, which includes the film's condensation: 72% for Al₂O₃. These checks, and any counts of repeated searches, are from calculations in our DFT code, another code. On our DFT code's structures for 81 cases, VASP's barriers and energies differed from that code's by a mean 0.016 eV in r²SCAN+rVV10 (1.4% of their mean size), by 0.009 eV or less in HSE06-D3(BJ) and RPBE (under 1%), and by 0.031 eV in rev-vdW-DF2 (3%). In the 38 quickest of 64 cases that were repeated whole, r²SCAN+rVV10's values differed by a median 0.013 eV (1%). But three of those searches ended with another path or site, and had values up to fourfold, or 1.5 eV, apart.", "In 97 random steps of this kind, searched with one potential, a second search with twice the tries found a path more than 0.1 eV lower, or one with no barrier, in 16, where barriers averaged 0.9 eV. Three slower ones hadn't ended, and neither search can find a mechanism that wasn't among its routes.", "In our DFT code, a finer k-mesh moved barriers and reaction energies by under 0.01 eV on average (under 1%), and by 0.17 eV at most.", "Energies are electronic ones, extrapolated to no smearing, with no zero-point, thermal or entropy terms and no spin–orbit coupling. They hold for this slab and coverage, and the slab's size wasn't varied for this case."], "reacting_bonds": {"site_and_mechanism": "at an OH bonded to one Si, with that group's own hydrogen", "bonds_to_form": ["H102–H114", "Si113–O98"], "bonds_to_break": ["O98–H102", "Si113–H114"]}, "outcome": "One saddle was found on the path.", "values": [{"quantity": "barrier", "definition": "The energy of the saddle less that of the adsorbed complex. The path itself starts 0.14 eV above the latter, and no barrier between those two was calculated.", "eV": {"r²SCAN+rVV10": 1.66, "CCSD(T) on a cluster": 1.85, "HSE06-D3(BJ)": 1.69, "rev-vdW-DF2": 1.62, "RPBE": 1.63, "ωB97M-V on a cluster": 1.78}, "agreement": "The slab's 3 methods with dispersion span 0.07 eV, or 4% of r²SCAN+rVV10's value.", "zero_point_term_to_add_eV": {"r²SCAN+rVV10": -0.09}}, {"quantity": "saddle's energy from the gas", "definition": "The energy of the saddle less that of the reactants apart. It's negative where the saddle lies below the gas's level.", "eV": {"r²SCAN+rVV10": 1.3, "CCSD(T) on a cluster": 1.44, "HSE06-D3(BJ)": 1.26, "rev-vdW-DF2": 1.29, "RPBE": 1.89, "ωB97M-V on a cluster": 1.36}, "agreement": "The slab's 3 methods with dispersion agree on the sign, and span 0.04 eV, or 3% of r²SCAN+rVV10's value. RPBE, without dispersion, has the same sign as r²SCAN+rVV10.", "zero_point_term_to_add_eV": {"r²SCAN+rVV10": -0.06}}, {"quantity": "reverse barrier", "definition": "The energy of the saddle less that of the path's end.", "eV": {"r²SCAN+rVV10": 2.29, "CCSD(T) on a cluster": 2.55, "HSE06-D3(BJ)": 2.27, "rev-vdW-DF2": 2.25, "RPBE": 2.23, "ωB97M-V on a cluster": 2.44}, "agreement": "The slab's 3 methods with dispersion span 0.04 eV, or 2% of r²SCAN+rVV10's value.", "zero_point_term_to_add_eV": {"r²SCAN+rVV10": 0.03}}, {"quantity": "largest rise", "definition": "Each method's own largest rise from one state to a later one, between the reactants and the products, among the states that it calculated. In r²SCAN+rVV10 it's from the adsorbed complex to the saddle.", "eV": {"r²SCAN+rVV10": 1.66, "CCSD(T) on a cluster": 1.85, "HSE06-D3(BJ)": 1.69, "rev-vdW-DF2": 1.62, "RPBE": 1.89, "ωB97M-V on a cluster": 1.78}, "agreement": "The slab's 3 methods with dispersion span 0.07 eV, or 4% of r²SCAN+rVV10's value.", "zero_point_term_to_add_eV": {"r²SCAN+rVV10": -0.09}}, {"quantity": "adsorption energy", "definition": "The energy of the adsorbed complex less that of the reactants apart. It's negative where the gas binds, before it reacts. Only places near the reacting sites were searched.", "eV": {"r²SCAN+rVV10": -0.35, "CCSD(T) on a cluster": -0.41, "HSE06-D3(BJ)": -0.43, "rev-vdW-DF2": -0.33, "RPBE": 0.25, "ωB97M-V on a cluster": -0.41}, "agreement": "The slab's 3 methods with dispersion agree on the sign, and span 0.10 eV, or 29% of r²SCAN+rVV10's value. RPBE, without dispersion, has the opposite sign to r²SCAN+rVV10.", "zero_point_term_to_add_eV": {"r²SCAN+rVV10": 0.03}}, {"quantity": "reaction energy", "definition": "The energy of the products apart less that of the reactants apart. It's negative where the step releases energy. The surface after was relaxed from this path's end, and may not be in its lowest form.", "eV": {"r²SCAN+rVV10": -0.93, "CCSD(T) on a cluster": -1.04, "HSE06-D3(BJ)": -0.93, "rev-vdW-DF2": -0.91, "RPBE": -0.41, "ωB97M-V on a cluster": -1.0}, "agreement": "The slab's 3 methods with dispersion agree on the sign, and span 0.02 eV, or 2% of r²SCAN+rVV10's value. RPBE, without dispersion, has the same sign as r²SCAN+rVV10.", "zero_point_term_to_add_eV": {"r²SCAN+rVV10": -0.15}}, {"quantity": "reaction energy before anything leaves", "definition": "The energy of the path's end less that of the reactants apart.", "eV": {"r²SCAN+rVV10": -0.99, "CCSD(T) on a cluster": -1.11, "HSE06-D3(BJ)": -1.01, "rev-vdW-DF2": -0.96, "RPBE": -0.34, "ωB97M-V on a cluster": -1.08}, "agreement": "The slab's 3 methods with dispersion agree on the sign, and span 0.05 eV, or 5% of r²SCAN+rVV10's value. RPBE, without dispersion, has the same sign as r²SCAN+rVV10.", "zero_point_term_to_add_eV": {"r²SCAN+rVV10": -0.09}}, {"quantity": "desorption energy of what leaves", "definition": "The energy of the products apart less that of the path's end. It includes the surface's relaxation afterwards, and no barrier to it was searched for.", "eV": {"r²SCAN+rVV10": 0.06, "CCSD(T) on a cluster": 0.07, "HSE06-D3(BJ)": 0.08, "rev-vdW-DF2": 0.05, "RPBE": -0.07, "ωB97M-V on a cluster": 0.07}, "agreement": "The slab's 3 methods with dispersion agree on the sign, and span 0.03 eV. RPBE, without dispersion, has the opposite sign to r²SCAN+rVV10.", "zero_point_term_to_add_eV": {"r²SCAN+rVV10": -0.06}}], "rate_constants": {"about": "log₁₀ of rates in s⁻¹ over one saddle at one site, by harmonic transition-state theory. Each takes its method's energies, and r²SCAN+rVV10's quantum vibrations of the atoms that the zero-point terms cover, with those under 50 cm⁻¹ raised to that. The spread is that of the methods with dispersion. It isn't the whole error, since tunnelling, other paths, anharmonic motion and the other atoms' entropy are left out. None is given where a barrier is too low for the theory, or from a molecule that the method binds by under 3kT. They haven't been checked against measurements, and aren't rates of growth or etching.", "tables": [{"of": "From the gas over the saddle. It's for a free site and an ideal gas at 1 Torr, and holds while adsorbed molecules mostly desorb again. None is given where they would mostly fill the site.", "rates": [{"celsius": 100, "log10_per_second": {"r²SCAN+rVV10": -15.7, "CCSD(T) on a cluster": -17.6, "HSE06-D3(BJ)": -15.1, "rev-vdW-DF2": -15.6, "RPBE": -23.6, "ωB97M-V on a cluster": -16.6}, "spread_in_decades": 2.5}, {"celsius": 200, "log10_per_second": {"r²SCAN+rVV10": -12.1, "CCSD(T) on a cluster": -13.6, "HSE06-D3(BJ)": -11.6, "rev-vdW-DF2": -12.0, "RPBE": -18.4, "ωB97M-V on a cluster": -12.8}, "spread_in_decades": 2.0}, {"celsius": 300, "log10_per_second": {"r²SCAN+rVV10": -9.8, "CCSD(T) on a cluster": -11.0, "HSE06-D3(BJ)": -9.3, "rev-vdW-DF2": -9.6, "RPBE": -14.9, "ωB97M-V on a cluster": -10.3}, "spread_in_decades": 1.7}, {"celsius": 400, "log10_per_second": {"r²SCAN+rVV10": -8.1, "CCSD(T) on a cluster": -9.1, "HSE06-D3(BJ)": -7.7, "rev-vdW-DF2": -8.0, "RPBE": -12.4, "ωB97M-V on a cluster": -8.5}, "spread_in_decades": 1.4}]}, {"of": "From the adsorbed complex over the saddle. The molecule can desorb instead, so this doesn't rank gases by how readily they react.", "rates": [{"celsius": 100, "log10_per_second": {"r²SCAN+rVV10": -9.6, "CCSD(T) on a cluster": -12.2, "HSE06-D3(BJ)": -10.0, "rev-vdW-DF2": -9.2, "RPBE": null, "ωB97M-V on a cluster": -11.2}, "spread_in_decades": 3.0}, {"celsius": 200, "log10_per_second": {"r²SCAN+rVV10": -5.2, "CCSD(T) on a cluster": -7.3, "HSE06-D3(BJ)": -5.5, "rev-vdW-DF2": -4.8, "RPBE": null, "ωB97M-V on a cluster": -6.5}, "spread_in_decades": 2.5}, {"celsius": 300, "log10_per_second": {"r²SCAN+rVV10": -2.3, "CCSD(T) on a cluster": -4.1, "HSE06-D3(BJ)": -2.6, "rev-vdW-DF2": -2.0, "RPBE": null, "ωB97M-V on a cluster": -3.4}, "spread_in_decades": 2.1}, {"celsius": 400, "log10_per_second": {"r²SCAN+rVV10": -0.3, "CCSD(T) on a cluster": -1.8, "HSE06-D3(BJ)": -0.6, "rev-vdW-DF2": -0.1, "RPBE": null, "ωB97M-V on a cluster": -1.2}, "spread_in_decades": 1.7}]}]}, "notes": ["A separate search over sites and conformers found no product of this equation alone that lies more than 0.05 eV below this path's.", "HSE06-D3(BJ)'s exact exchange is on VASP's coarser grid (PRECFOCK = Fast). "], "states": {"about": "All of these are r²SCAN+rVV10's, unless a key names another method. An atom's number is its place in the cell, and a bonded neighbour is any atom within about 1.3 times the sum of the covalent radii, which at a saddle can be a mere contact. Energies count from the surface before the step, with any arriving gas far away. An imaginary wavenumber is from DFT's curvature along a direction that the optimiser's model gave, so its size is roughly a lower limit. Stiff vibrations are the harmonic ones above 1300 cm⁻¹, of the atoms around the reacting bonds alone. A slab's gap and edges are those of the whole thin slab at its k-points, surface states and underside included, so they aren't the material's own. Where a molecule has no bound empty level, its LUMO is a state of its box. The dipole is the whole cell's, and is positive where its positive end is on top. Bader's charges are from VASP's smooth valence density, in basins that critic2 found, and in tests lay up to 0.23 e from those of our DFT code (about 6% of Si's, and 10% of H's). Bader's charges are left out where their basins were doubtful, and on a slab with covalent bonds between like atoms, where their signs can mislead. Hirshfeld's are on another scale, and are usually several times smaller. ", "in_order": [{"state": "the surface before the step", "is": "a minimum", "lengths_Å": {"O98–H102": 0.97}, "stiff_vibrations_per_cm": [3706], "bonded_neighbours_Å": {"O98": "H102 0.97, Si74 1.63", "H102": "O98 0.97"}, "bader_charges_e": {"O98": -1.5, "H102": 0.7}, "hirshfeld_charges_e": {"O98": -0.29, "H102": 0.15}, "gap_eV": {"r²SCAN+rVV10": 6.71, "HSE06-D3(BJ)": 7.75}, "band_edges_from_the_vacuum_eV": {"r²SCAN+rVV10": {"highest_filled": -8.31, "lowest_empty": -1.6}, "HSE06-D3(BJ)": {"highest_filled": -9.2, "lowest_empty": -1.44}}, "dipole_e_Å": -0.1}, {"state": "the arriving gas", "is": "a molecule of Si₂H₆", "lengths_Å": {"Si113–H114": 1.48}, "stiff_vibrations_per_cm": [2206, 2213, 2216, 2217, 2226, 2227], "bonded_neighbours_Å": {"Si113": "H116 1.48, H115 1.48, H114 1.48, Si117 2.33", "H114": "Si113 1.48"}, "hirshfeld_charges_e": {"Si113": 0.22, "H114": -0.07}, "homo_lumo_gap_eV": {"r²SCAN+rVV10": 7.19, "HSE06-D3(BJ)": 7.49}}, {"state": "the adsorbed complex", "is": "a minimum off the path, the lowest that was found with the gas whole, which may lie at another site", "energy_eV": -0.35, "lengths_Å": {"Si113–H114": 1.49, "Si113–O97": 3.35, "H115–Si64": 3.14}, "stiff_vibrations_per_cm": [2203, 2209, 2213, 2218, 2233, 2246, 3700], "bonded_neighbours_Å": {"Si64": "O69 1.61, O68 1.61, O88 1.62, O48 1.62", "O97": "H101 0.97, Si73 1.63", "Si113": "H115 1.48, H116 1.49, H114 1.49, Si117 2.33", "H114": "Si113 1.49", "H115": "Si113 1.48"}, "bader_charges_e": {"Si64": 3.25, "O97": -1.5, "Si113": 1.96, "H114": -0.63, "H115": -0.63, "sum over the atoms from the gas": 0.02}, "hirshfeld_charges_e": {"Si64": 0.59, "O97": -0.28, "Si113": 0.2, "H114": -0.07, "H115": -0.08}, "gap_eV": {"r²SCAN+rVV10": 5.89, "HSE06-D3(BJ)": 6.53}, "dipole_e_Å": -0.11}, {"state": "the path's start", "is": "a minimum", "energy_eV": -0.22, "lengths_Å": {"H102–H114": 3.29, "Si113–O98": 3.23, "O98–H102": 0.96, "Si113–H114": 1.48}}, {"state": "the saddle", "is": "a saddle", "energy_eV": 1.3, "lengths_Å": {"H102–H114": 1.2, "Si113–O98": 1.88, "O98–H102": 1.1, "Si113–H114": 1.72}, "angles_deg": {"O98–H102–H114": 130, "Si113–H114–H102": 82, "H102–O98–Si113": 77, "H114–Si113–O98": 71}, "imaginary_wavenumber_per_cm": 1019, "stiff_vibrations_per_cm": [1583, 2023, 2119, 2148, 2200, 2206, 2233], "bonded_neighbours_Å": {"O98": "H102 1.10, Si74 1.66, Si113 1.88", "H102": "O98 1.10", "Si113": "H116 1.48, H115 1.51, H114 1.72, O98 1.88, Si117 2.34", "H114": "Si113 1.72"}, "bader_charges_e": {"O98": -1.55, "H102": 0.56, "Si113": 2.07, "H114": -0.58}, "hirshfeld_charges_e": {"O98": -0.21, "H102": 0.1, "Si113": 0.25, "H114": -0.11}, "gap_eV": {"r²SCAN+rVV10": 4.94, "HSE06-D3(BJ)": 5.6}, "dipole_e_Å": -0.21}, {"state": "the path's end", "is": "a minimum", "energy_eV": -0.99, "lengths_Å": {"H102–H114": 0.75, "Si113–O98": 1.65, "O98–H102": 2.71, "Si113–H114": 3.49}, "stiff_vibrations_per_cm": [2173, 2198, 2206, 2210, 2236, 4343], "bonded_neighbours_Å": {"O98": "Si74 1.61, Si113 1.65", "H102": "H114 0.75", "Si113": "H115 1.48, H116 1.49, O98 1.65, Si117 2.34", "H114": "H102 0.75"}, "hirshfeld_charges_e": {"O98": -0.3, "H102": -0.01, "Si113": 0.32, "H114": 0.01}, "gap_eV": {"r²SCAN+rVV10": 5.87, "HSE06-D3(BJ)": 6.63}, "dipole_e_Å": 0.03}, {"state": "the surface after the step", "is": "a minimum", "lengths_Å": {"Si113–O98": 1.65}, "stiff_vibrations_per_cm": [2172, 2195, 2202, 2207, 2238], "bonded_neighbours_Å": {"O98": "Si74 1.61, Si113 1.65", "Si113": "H115 1.49, H116 1.49, O98 1.65, Si117 2.34"}, "hirshfeld_charges_e": {"O98": -0.3, "Si113": 0.32}, "gap_eV": {"r²SCAN+rVV10": 5.79, "HSE06-D3(BJ)": 6.53}, "band_edges_from_the_vacuum_eV": {"r²SCAN+rVV10": {"highest_filled": -7.32, "lowest_empty": -1.53}, "HSE06-D3(BJ)": {"highest_filled": -7.86, "lowest_empty": -1.32}}, "dipole_e_Å": 0.01}, {"state": "the leaving gas", "is": "a molecule of H₂", "lengths_Å": {"H102–H114": 0.74}, "stiff_vibrations_per_cm": [4375], "bonded_neighbours_Å": {"H102": "H114 0.74", "H114": "H102 0.74"}, "bader_charges_e": {"H102": 0.03, "H114": -0.03}, "hirshfeld_charges_e": {"H102": 0.0, "H114": 0.0}, "homo_lumo_gap_eV": {"r²SCAN+rVV10": 10.86, "HSE06-D3(BJ)": 11.46}}]}, "structures": {"about": "Positions in Å of the reacting groups and the atoms that hold them, with the vacuum along +z. The slab is periodic in its plane, so two bonded atoms may be printed a cell apart. The minima and saddles are r²SCAN+rVV10's.", "the path's start": "Si74 1.15 10.60 12.36; O98 1.24 11.24 13.85; H102 0.91 12.13 13.97; Si113 2.56 10.34 16.66; H114 1.09 10.21 16.63; H115 3.15 9.59 15.53; H116 3.06 9.75 17.93; Si117 3.18 12.59 16.67; H118 2.92 13.25 15.36; H119 4.61 12.79 16.99; H120 2.36 13.31 17.68", "the saddle": "Si74 1.16 10.56 12.31; O98 1.21 11.19 13.85; H102 0.53 11.85 14.40; Si113 1.84 11.04 15.61; H114 0.52 12.13 15.57; H115 2.90 10.10 15.06; H116 1.11 10.16 16.55; Si117 3.05 12.78 16.62; H118 3.23 13.85 15.59; H119 4.39 12.44 17.15; H120 2.21 13.36 17.70", "the path's end": "Si74 1.17 10.60 12.39; O98 1.31 11.16 13.89; H102 -0.68 12.42 15.24; Si113 1.88 10.66 15.36; H114 -0.92 12.66 15.90; H115 2.89 9.58 15.16; H116 0.75 10.08 16.13; Si117 2.81 12.50 16.48; H118 3.15 13.56 15.49; H119 4.04 12.14 17.22; H120 1.83 13.08 17.43"}, "run_times": ["search for the step's paths with the learned potential PET-MAD and D3(BJ) (120 atoms): 3,587 s on 16 vCPUs (AMD EPYC).", "first guesses at the step's saddles with the learned potential PET-MAD and D3(BJ) (120 atoms): 505 s on 16 vCPUs (AMD EPYC).", "searches for saddles and their ends with a learned potential, and not DFT, 3 runs (120 atoms): 51 to 84 s each on one shared H100.", "relaxations with a learned potential, and not DFT, 2 runs (118 to 120 atoms): 30 to 45 s each on one shared H100.", "checks of the proposed structures with the learned potential PET-MAD and D3(BJ), 2 runs (120 atoms): 73 to 406 s each on 8 vCPUs (AMD EPYC).", "search for the lowest product with the learned potential PET-MAD and D3(BJ) (120 atoms): 746 s on 16 vCPUs (AMD EPYC).", "single points of a molecule or a capped cluster in HSE06-D3(BJ), ωB97M-V, r²SCAN+rVV10, in a triple-zeta basis, in PySCF, 7 runs (2 to 14 atoms): 4 to 71 s each on 8 vCPUs (AMD EPYC, Intel Xeon).", "CCSD(T) of a molecule or a capped cluster in a triple-zeta basis, with MP2 in a quadruple-zeta one, in PySCF, 7 runs (2 to 14 atoms): 4 to 68 s each on 8 vCPUs (AMD EPYC, Intel Xeon)."]}